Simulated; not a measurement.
{"formula": "CuBO2", "space_group": "I-42d", "property": "point defect", "of": {"defect": "Cu vacancy"}, "method": {"name": "HSE06 supercell at one k-point, with the atoms held where r²SCAN left them after a search in PBEsol, and corrected for its size", "program": "VASP 6.6.1, with our DFT code for the band gap and the permittivities, and pydefect 0.10.1 for the correction", "known_error": "This sort of defect wasn't checked systematically, but donors' levels deeper than 0.1 eV were 0.3 eV from measured ones on average, and anion vacancies' 0.5 eV; it binds localised holes less deeply than our study in r²SCAN, by up to 2 eV in the widest gaps."}, "notes": ["Charges from +1 to −1 were calculated, in a supercell of 104 atoms whose images lie 9.7 Å apart. There, at one mean-value k-point, away from Γ, VASP relaxed six defect structures with PBEsol, and then, with r²SCAN, the best at each charge that the defect held. A relaxation stops, often at its first step in the second functional, once it is predicted to gain under 4 meV more in the first or 8 meV in the second, and that gain is counted. One that runs out of steps may have up to 50 meV left. The size correction (after Kumagai and Oba) uses a static permittivity of 9.9 to 11.2 by axis.", "The remaining notes are on the crystal's structure and ground state.", "r²SCAN binds monovalent Cu in oxides too weakly against divalent Cu and the metal, by about 0.1 eV for each Cu atom in our test against measurement. So it makes Cu₂O unstable against CuO and Cu, though the real one is stable.", "r²SCAN puts Cu's and Ag's filled d levels too high, so such a compound's gap is typically 0.8 to 1.5 eV too narrow, and can close."], "caution": "Some of these results are doubtful; see the notes after them.", "values": {"host_band_gap_eV": 2.9, "stable_charges": [0, -1], "further_charges_may_be_stable": true, "transition_levels": [{"charges": "0/-1", "above_valence_band_eV": null, "below_conduction_band_eV": null}]}, "structure": {"cell": {"a": 4.326, "c": 6.856}, "sites": [["Cu", "4a", 0, 0, 0], ["B", "4b", 0, 0, 0.5], ["O", "8d", 0.3694, 0.25, 0.125]], "relaxed_in": "r²SCAN", "starting_structure": "a guess, made by putting other elements into a known structure and scaling its cell"}, "ground_state": {"method": "r²SCAN", "program": "our DFT code", "energy_above_hull_meV_per_atom": 232, "magnetic_order": "none"}, "notes_on_the_results": {"notes": ["VASP then ran HSE06 on two of the defect's structures and on the perfect cell, with the atoms held. Those are the states that were stable in r²SCAN or might become so, and the hybrid hasn't tested any other charge. The valence-band top is the perfect cell's highest level, moved by r²SCAN's step from its k-point to the true top, and the gap of 2.9 eV is HSE06's by our DFT code.", "As the Fermi level rises through the gap, the defect's charge goes from 0 to −1. (0/−1) isn't settled: at a charge of 0, the study in r²SCAN, with self-interaction taken out, traps its hole, and the hybrid binds it less than that study does, and by under 0.6 eV if at all, on a structure from that study. It isn't known whether the defect can turn positive.", "Counting from the valence-band top, the study from r²SCAN's energies, in the same gap, has (0/−1) at 1.11 eV. That study's energy at a charge of 0 isn't plain r²SCAN's, whose self-interaction tends to spread a carrier. The trapped hole's energy is taken from its orbital, as calculated in the same structure without that carrier.", "At a charge of −1, its 4 nearest O (at first 2.11 Å away) move by under 0.05 Å on average.", "With self-interaction taken out, the study in r²SCAN traps a hole 1.11 eV from the valence-band top, at a charge of 0. Methods can differ by half an eV or more on such a carrier, even on one structure.", "These further numbers aren't settled. A state at a charge of 0 isn't counted, since a carrier is bound less than in r²SCAN with its self-interaction taken out. If it is counted, then by HSE06's own states, at 0 and −1, (0/−1) lies 0.52 eV above the valence-band top.", "No starting structure put a second hole into the first one's distortion, so a state with two may lie lower than any here, which would deepen its level or add one.", "HSE06 often makes so wide a gap too narrow, by a few tenths of an eV or, in the widest, by over 2 eV, so levels may lie further from one edge or both than is given, and one just inside the true gap may be missed."]}, "run_times": {"this_property": ["Our DFT code, r²SCAN single point (8 atoms, 128 k-points): 5 s on 4 vCPUs (AMD EPYC).", "Our DFT code, HSE06 single point with band energies (8 atoms, 245 k-points, bands at 1 k-point): 13 min on 16 vCPUs (AMD EPYC).", "Our DFT code, r²SCAN single point with band energies (8 atoms, 7×7×7 k-mesh, bands at 4 k-points): 8 s on 4 vCPUs (AMD EPYC).", "Our DFT code, r²SCAN DFPT Γ-point phonons, permittivity and Born charges with their ground state (8 atoms, 7×7×7 k-mesh, further k-points of its own for the field's response): 22 s on 16 vCPUs (AMD EPYC).", "pydefect, finite-size charge corrections, 10 runs: 2 to 4 s each on 4 vCPUs, summing to 25 s.", "Its runs, timed or not, include those on the perfect crystal, and the semilocal search for the defect's structures."]}}